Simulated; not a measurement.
{"material": "amorphous Si₅₄La₄₀Zr₆ oxide", "nominal_atomic_percent": {"La": 14.29, "O": 64.29, "Si": 19.29, "Zr": 2.14}, "how_its_cells_were_made": "The learned potential PET-MAD-S 1.6 cooled 6 melts of about 98 atoms (starting temperature 3700 to 4100 K) at 82 to 91 K/ps, with its pressure corrected to DFT's, to 45% of their starting temperature, and then to 300 K in a few ps. VASP, in r²SCAN+rVV10 without spin, then relaxed each glass's atoms and volume at 0 K. Springs kept the hot anions from pairing. So fast a quench leaves more disorder than a real glass has, and the composition may really crystallise or unmix.", "cell": "Number 6 of 6. One cell's values scatter about the glass's.", "atoms_in_the_cell": {"La": 14, "O": 65, "Si": 19, "Zr": 3}, "structure": {"method": "A learned potential's quench, last relaxed in r²SCAN+rVV10 by our DFT code.", "cubic_cell_side_angstrom": 11.24, "positions_angstrom": {"La": [[2.35, 5.55, 5.58], [9.82, 2.85, 8.8], [9.44, 8.03, 5.03], [7.02, 5.68, 10.4], [10.47, 9.78, 8.57], [6.86, 8.1, 2.51], [4.62, 3.33, 2.85], [1.66, 2.07, 10.87], [10.95, 8.64, 1.02], [6.25, 2.14, 9.12], [3.29, 6.64, 1.88], [9.52, 0.04, 3.44], [7.67, 2.86, 5.48], [5.15, 8.44, 7.51]], "O": [[6.77, 7.85, 0.04], [6.93, 3.48, 3.29], [2.0, 8.02, 0.64], [0.17, 5.98, 6.34], [2.32, 4.68, 2.8], [5.51, 0.02, 10.79], [5.36, 10.0, 4.05], [0.84, 2.15, 8.34], [0.46, 1.45, 5.77], [7.32, 9.89, 8.49], [0.05, 9.35, 3.38], [3.96, 1.38, 9.25], [4.18, 9.79, 9.22], [6.76, 6.58, 8.16], [4.51, 8.63, 2.14], [7.3, 0.71, 4.37], [10.02, 10.72, 1.2], [3.56, 9.64, 6.43], [2.93, 1.73, 6.67], [6.27, 10.68, 6.38], [6.9, 7.4, 4.84], [10.08, 5.51, 8.83], [2.68, 5.2, 7.83], [6.47, 5.08, 5.86], [1.12, 6.43, 9.67], [5.11, 5.86, 3.55], [1.67, 8.63, 8.12], [1.39, 11.0, 7.47], [2.89, 4.91, 10.56], [9.21, 8.92, 10.44], [9.68, 2.26, 4.24], [3.81, 2.84, 0.53], [8.07, 1.11, 7.59], [8.81, 5.9, 6.54], [3.86, 3.6, 5.1], [6.25, 1.8, 1.34], [5.26, 4.15, 9.74], [0.09, 3.96, 10.41], [7.64, 4.05, 7.98], [8.24, 0.39, 10.58], [10.66, 1.2, 10.44], [1.11, 2.48, 1.92], [2.74, 10.93, 10.9], [7.8, 3.38, 10.69], [5.57, 2.42, 6.86], [6.93, 10.34, 1.38], [10.04, 7.85, 7.52], [8.97, 10.16, 6.36], [0.66, 3.68, 4.43], [10.86, 4.67, 2.27], [1.98, 7.45, 3.8], [1.09, 9.17, 5.63], [3.62, 7.19, 9.45], [10.01, 3.35, 6.5], [2.65, 10.02, 3.53], [0.55, 9.58, 10.32], [9.63, 7.06, 2.57], [4.46, 0.07, 2.03], [4.49, 6.8, 5.94], [8.43, 9.33, 3.58], [9.24, 1.77, 1.47], [8.33, 5.15, 1.37], [4.75, 1.19, 4.79], [10.4, 6.23, 0.19], [5.09, 5.08, 0.89]], "Si": [[9.54, 0.7, 0.25], [7.73, 10.81, 7.17], [4.14, 9.98, 2.93], [5.7, 6.29, 4.99], [4.25, 2.29, 5.96], [1.44, 1.35, 7.1], [2.05, 9.59, 6.89], [7.37, 5.44, 7.2], [5.83, 0.27, 1.15], [5.93, 0.03, 4.88], [4.04, 11.21, 9.99], [10.23, 6.26, 7.35], [0.94, 3.81, 2.78], [4.28, 4.18, 11.02], [9.8, 5.73, 1.69], [10.83, 2.74, 5.26], [2.66, 5.91, 9.24], [11.12, 5.5, 10.14], [1.48, 8.97, 4.05]], "Zr": [[7.82, 3.12, 1.49], [7.45, 9.63, 10.56], [2.38, 8.89, 10.11]]}}, "density": {"method": "The volume that VASP's r²SCAN+rVV10 gave after the learned potential's quench.", "known_error": "It was 4% from the measured density (root mean square) in 45 oxide glasses and dense films.", "g_per_cm3": 4.43}, "thermal_conductivity": {"method": "Calculated by the harmonic theory of Allen and Feldman, in r²SCAN+rVV10 without spin, by our plane-wave PAW DFT code. That relaxed the cell's atoms again at its volume, to 0.003 eV/Å, and found its force constants by perturbation theory, at 500 eV and Γ. They were interpolated to 4×4×4 wavevectors, with the long-ranged forces of the Born charges. A mode's diffusivity sums its couplings to the others by the heat flux, and we gave that sum's delta function a Gaussian's standard deviation of 1.2 meV, which is four spacings of the lower half of the modes. The modes have Bose–Einstein statistics, and the structure is frozen at every temperature. Anharmonicity, the long free paths of sound waves, any electrons' heat and a film's interfaces are left out.", "known_error": "It usually reads low, and it failed its check on films. For about 55 bulk oxide glasses at room temperature, it gave a median 0.8 of the measured value, and 0.65 to 1.1 for eight in ten. About a quarter of those were measured as diffusivities, which we multiplied by our own heat capacities. For 19 oxide and nitride films the median was 0.8 too, but that range was 0.5 to 1.6, and it predicted the changes between one laboratory's films no better than assuming none. In–Zn and In–Ga–Zn oxides read 0.45 to 0.75, and no oxide of Hf or Zr could be checked. Other temperatures are nearly unchecked, and the cold values can be much lower still, as Si₃N₄'s was at 100 K.", "at_300_k_w_per_m_k": 0.674, "along_x_y_and_z_at_300_k_w_per_m_k": [0.672, 0.636, 0.714], "by_temperature_w_per_m_k": {"100 K": 0.379, "150 K": 0.496, "200 K": 0.576, "250 K": 0.633, "300 K": 0.674, "400 K": 0.73, "500 K": 0.763, "600 K": 0.785}}, "dielectric_response": {"method": "Perturbation theory in r²SCAN+rVV10 by our DFT code, on a shifted 2×2×2 mesh, with the ions' part from the harmonic modes at Γ. One soft mode can dominate that part in a cell.", "known_error": "These weren't themselves checked against measurements. In 356 oxide cells both constants were a median 2% above those of a method in VASP, whose static constant erred by about 25% against measured oxides. That one was 1.6 to 1.8 times too high for five of nine films with much La or Zr, and only 0.4 to 0.6 of the four highest measured constants, those of Nb₂O₅, SrTa₂O₆, LaLuO₃ and a bismuth borate.", "electronic_dielectric_constant": 3.24, "static_dielectric_constant": 12.3, "mean_born_charges_e": {"La": 4.07, "O": -2.04, "Si": 3.27, "Zr": 4.56}}, "run_times": ["r²SCAN+rVV10 relaxation, perturbation theory with a field and Allen–Feldman sums in our DFT code (101 atoms): 541 s on 16 vCPUs (AMD EPYC)."]}